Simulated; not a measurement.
{"formula": "SrPdBN", "space_group": "P4/nmm", "property": "band gap", "method": {"name": "HSE06, without phonons or spin–orbit coupling, but for the values that name the coupling", "program": "dft", "known_error": "In our tests on nine compounds of Pd, Pt or Ir without moments, none an oxide, fluoride or chloride, HSE06 missed the measured gap by 0.3 eV on average, either way."}, "notes": ["HSE06's band edges were sought on its k-mesh, at points where the ground state's bands lie at or near their edges, and where its own levels pointed to a narrower gap. So a place that symmetry doesn't fix is usually taken from those bands, and is only rough.", "The change that spin–orbit coupling makes to the gap is from HSE06 made self-consistent with it.", "Coordinates of k are in the reciprocal axes of the conventional cell."], "caution": "The crystal's structure or ground state is in some doubt; see the notes after the results.", "values": {"band_gap_eV": 0.23, "gap_type": "indirect", "valence_top_at": "near k = (0.17, 0.17, 0)", "conduction_bottom_at": "A", "least_direct_gap_eV": 0.74, "least_direct_gap_at": "near k = (0.17, 0, 0.01)", "band_gap_with_spin_orbit_eV": 0.23, "least_direct_gap_with_spin_orbit_eV": 0.73}, "structure": {"origin_choice": 2, "cell": {"a": 3.892, "c": 7.822}, "sites": [["Sr", "2c", 0.25, 0.25, 0.3333], ["Pd", "2a", 0.75, 0.25, 0], ["B", "2c", 0.25, 0.25, 0.8415], ["N", "2c", 0.25, 0.25, 0.6677]], "relaxed_in": "r²SCAN", "starting_structure": "a calculated one from the Alexandria database"}, "ground_state": {"method": "r²SCAN", "program": "dft", "energy_above_hull_meV_per_atom": 17, "band_gap_eV": 0.0, "magnetic_order": "none"}, "notes_on_the_results": {"notes": ["The remaining notes are on the crystal's structure and ground state.", "The ground state's bands, in r²SCAN, touch or overlap only slightly, and that functional can close a real gap."]}, "run_times": {"this_property": ["HSE06 single point with band energies, 4 runs (8 atoms, 128 k-points): from 15 s (bands at 5 k-points) to 18 s (bands at 11 k-points) on 16 vCPUs (AMD EPYC), summing to 68 s.", "HSE06 single point (8 atoms, 128 k-points): 13 s on 16 vCPUs (AMD EPYC).", "r²SCAN+SOC single point with band energies (8 atoms, 216 k-points, with a search for the band edges over many further k-points): 8 s on 16 vCPUs (AMD EPYC).", "HSE06+SOC single point with band energies, 3 runs (8 atoms, 128 k-points): from 75 s (bands at 10 k-points) to 1.7 min (bands at 11 k-points) on 16 vCPUs (AMD EPYC), summing to 4.3 min.", "Together these used 93 vCPU-minutes."]}}